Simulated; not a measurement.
{"formula": "ReH2Br6", "space_group": "P2_1/c", "property": "refractive index and optical absorption", "method": {"name": "r²SCAN+rVV10 by independent particles, moved to HSE06's gap, without excitons, local fields, phonons or spin–orbit coupling", "program": "dft", "known_error": "We have no test on magnets, and in our tests on 54 other crystals with direct gaps over 1.2 eV, it missed the refractive index measured below the gap by 3% on average."}, "notes": ["In a magnet one shift for all transitions is crude, and those within an ion's own shell, which colour many such crystals, are missing. Local fields would lower the index and the absorption most for light polarised perpendicular to its chains. If p, d or f levels of Re form a band edge, spin–orbit coupling mixes them, which can brighten a weak or forbidden transition, though not one that parity forbids.", "Spin–orbit coupling, which is left out, may change the gap and this spectrum.", "The onsets share the error of HSE06's gap. In our one test on a magnet of a 4d or 5d metal HSE06's gap was about 2 eV wider than the measured one, and in 44 magnetic insulators of 3d metals it missed by 0.7 eV on average.", "The remaining notes are on the crystal's structure and ground state.", "Without a U, the gap in r²SCAN+rVV10 of a compound with moments on an open d shell can be several times too narrow.", "With spin–orbit coupling a gap in r²SCAN+rVV10 is usually too narrow, so it needn't be nearer the real one than the gap without.", "The magnetic orders were compared without spin–orbit coupling, which is strong on Re, and can change which is lowest.", "r²SCAN+rVV10 can choose the wrong magnetic order, or give one to a crystal that really has none."], "values": {"refractive_index_at_long_wavelengths": 2.2, "electronic_permittivity": 4.84, "refractive_index_at_589_nm": 2.39, "refractive_index_at_589_nm_by_polarisation": {"along b": 2.2, "at 53° from c": 2.25, "at 27° from a": 2.69}, "birefringence_at_long_wavelengths": 0.352, "birefringence_at_589_nm": 0.49, "abbe_number": null, "onset_of_direct_absorption_at_1_per_μm_eV": 2.48, "onset_above_band_gap_eV": 0.06, "onset_of_direct_absorption_at_10_per_μm_eV": 2.56, "direct_absorption_at_589_nm_per_μm": 0, "efficiency_of_an_ideal_solar_cell_0.5_μm_thick_by_direct_absorption_percent": 12.6}, "structure": {"cell": {"a": 5.832, "b": 6.59, "c": 12.665, "beta": 115.61}, "sites": [["Re", "2a", 0, 0, 0], ["H", "4e", 0.4311, 0.2247, 0.9218], ["Br", "4e", 0.0622, 0.6621, 0.3395], ["Br", "4e", 0.2551, 0.1918, 0.4945], ["Br", "4e", 0.4012, 0.6641, 0.6532]], "relaxed_in": "r²SCAN+rVV10", "starting_structure": "a calculated one from the Alexandria database"}, "ground_state": {"method": "r²SCAN+rVV10", "program": "dft", "energy_above_hull_meV_per_atom": 21, "magnetic_order": "antiferromagnetic"}, "notes_on_the_results": {"notes": ["Every transition is moved up by 0.93 eV, which makes the least direct gap 2.43 eV, as in HSE06. That is also its band gap.", "The transition across r²SCAN+rVV10's least direct gap is forbidden or nearly so: its Kane energy 2|p|²/m is under 0.01 eV. The first transition at that point whose mean Kane energy is 1 eV or more lies 1.22 eV higher.", "The polarisations' onsets lie close together: their spread, from where one reaches 1 per μm to where all do, is 0.05 eV.", "Up to 9 eV, the mean ε₂, smoothed by 0.1 eV, has peaks of 1.6 at 2.7 eV, 6.5 at 3.7 eV and 7.3 at 7.3 eV.", "The mean index rises by 0.4288 from 656 to 486 nm, for an Abbe number of 3.2, which doesn't count, since the crystal absorbs at or near those wavelengths.", "Sunlight (AM1.5G) offers 7.1 mA/cm² above the band gap of 2.43 eV, of which a film 500 nm thick on a mirror, with no reflection at its front, absorbs 6.4. With only the radiative loss of a perfect absorber with that gap, a film's efficiency would be 12.6%."]}, "run_times": {"this_property": ["HSE06 single point with band energies (36 atoms, 12 k-points, bands at 6 k-points, spin-polarised): 91 s on 32 vCPUs (Intel Xeon).", "r²SCAN+rVV10 single point with independent-particle optics (36 atoms, 48 k-points, 298 bands, k·p interpolation between the k-points, spin-polarised): 2.6 min on 16 vCPUs (Intel Xeon).", "r²SCAN+rVV10 single point with independent-particle optics (36 atoms, 48 k-points, 1 k-point for the optics, 82 empty bands, spin-polarised): 67 s on 16 vCPUs (Intel Xeon).", "Together these used 1.8 vCPU-hours."]}}